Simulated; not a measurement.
{"property": "adsorption energy", "adsorbate": "CH4", "adsorbate_name": "methane", "adsorbate_formula": "CH4", "surface": "bare bixbyite In₂O₃(111)", "series": ["Adsorption of the hydrides of C, N, O and F on bare bixbyite In₂O₃(111), changing the element", "Adsorption of the fluoromethanes on bare bixbyite In₂O₃(111), changing the number of F", "Adsorption of compounds of C on bare bixbyite In₂O₃(111), changing the ligands", "Adsorption of CH4 on bare oxides, changing the oxide", "Adsorption of CH4 on bixbyite In₂O₃(111), changing how the surface is ended"], "definition": "The energy of the slab with one adsorbate, less those of the relaxed clean slab and the free adsorbate, so that a negative one means binding. It has no zero-point, thermal or spin–orbit term.", "method": "Plane-wave PAW DFT, with a dipole correction and Gaussian smearing of 0.01 eV, extrapolated to none. r²SCAN+rVV10 relaxed the slabs at a cutoff of 570 eV with the Γ point. rev-vdW-DF2, RPBE-D3, HSE06-D3 and ωB97M-V are self-consistent single points on those structures, at 510 eV (570 for ωB97M-V). D3 is the dftd3 library's, with zero damping for RPBE and Becke–Johnson damping for HSE06. The free adsorbate is in a box, at Γ. The DFT code's cutoffs are the middle of a smooth edge, and its single points have its search for lower electronic states. The slab's runs have no spin, and that with the adsorbate was tested for a magnetic state.", "slab": "The slab was cut from the bulk crystal, with 3 trilayers, of which the lowest is held. Its back is bare and relaxed. Its cell has 72 O and 48 In, and one adsorbate on one side, which is 0.56 per nm².", "search": "The learned potential PET-MAD with D3 proposed poses from 80 starts and 48 further moves. DFT took a few steps in 10 trials, and went on to relax 4. The search was for the whole molecule, and didn't look for its reactions, whose products may lie much lower. Starts were put in contact, so a barrier may lie between the gas and a structure here.", "known_errors": "Against 25 measured energies of small molecules on bare MgO, TiO₂ and ZnO, r²SCAN+rVV10 passed our check. It missed them by 0.12 eV on average (20% of their mean), always binding too strongly, and changes between like cases by 0.08 eV (23%). The other methods' errors in the energies were 9% in rev-vdW-DF2, 17% in RPBE-D3, 24% in HSE06-D3 and 19% in ωB97M-V. In 76 adsorptions of molecules on silicon and, less often, its oxide and nitride, mostly weak ones, the mean differences from our values corrected to CCSD(T) were 8% (0.05 eV) for r²SCAN+rVV10, 10% for rev-vdW-DF2, 12% for ωB97M-V, 15% for RPBE-D3 and 17% for HSE06-D3. In 70 random cases, two searches that were at least as thorough as this one differed by over 0.05 eV in five (by up to 1.2 eV, or about 50%), and in a sixth only one of them found a minimum with the molecule whole. So a lower structure is missed in a few per cent or more. In 25 cases, 1.3 to 2 times the area moved the energy by 0.02 eV on average (1%), and 0.19 at most. In 27 cases on nine crystalline faces, a slab half as thick again moved it by 0.01 eV on average (1%) and 0.08 at most, but on rutile TiO₂(110) the thickness moved it by up to 0.3 eV (12%).", "adsorption_energy_eV": {"r²SCAN+rVV10": -0.32, "rev-vdW-DF2": -0.22, "RPBE-D3": -0.25, "HSE06-D3": -0.31, "ωB97M-V": -0.32}, "agreement": "The 5 functionals agree on the sign. They span 0.10 eV, or 31% of r²SCAN+rVV10's value.", "in_r²SCAN+rVV10": {"geometry": {"about": "A bond here is a distance within 0.4 Å of the sum of two covalent radii, or 0.3 Å with H.", "binding": "No atom of it is within bonding distance of the surface, and it has no ordinary hydrogen bond.", "pair_that_comes_nearest_to_a_bond_ang": {"adsorbate C to surface In": 3.25}, "height_of_its_lowest_C_over_the_outermost_O_ang": 1.59, "its_most_changed_bonds_free_and_adsorbed_ang": {"C–H": [[1.087, 1.093], [1.087, 1.092], [1.088, 1.092], [1.088, 1.088]]}, "largest_move_in_the_slab_but_for_H_ang": {"O": 0.02}, "shortest_distance_to_its_periodic_images_ang": 12.54}, "parts_of_the_energy_eV": {"straining_the_slab": 0.0, "straining_the_adsorbate": 0.0, "joining_the_two_in_those_shapes": -0.32}, "rVV10's_term_within_the_whole_eV": -0.14, "bader_charges_e": {"net_on_the_adsorbate's_atoms": 0.0}, "dipole_of_the_free_adsorbate_debye": 0.0, "shift_of_the_vacuum_level_on_adsorption_eV": -0.11, "vibrations": {"about": "Harmonic and unscaled. The slab is fixed. Modes against the surface are rough, and those under 100 cm⁻¹ aren't listed.", "free_per_cm": [3151, 3149, 3149, 3031, 1561, 1561, 1326, 1325, 1325], "adsorbed_per_cm": [3141, 3099, 3094, 2984, 1559, 1551, 1335, 1326, 1298, 192, 157, 121, 109], "change_of_zero_point_energy_on_adsorption_eV": 0.03}, "structure": {"about": "In Å, from the slab's nearest atom, with z along the outward normal.", "cell_ang": [[14.324, 0.0, 0.0], [-7.162, 12.405, 0.0], [0.0, 0.0, 25.0]], "adsorbate": ["C 1.70 2.74 1.59", "H 1.62 3.67 1.01", "H 1.67 2.98 2.65", "H 2.65 2.25 1.37", "H 0.87 2.08 1.35"], "nearest_atoms_of_the_slab": ["O 0.00 0.00 0.00", "O 1.48 4.96 -1.38", "In 1.74 0.73 -0.96", "In 3.64 4.24 -1.11", "O 3.18 2.21 -1.61", "In -0.39 4.03 -1.33", "O 3.60 -0.17 -0.36", "O 0.28 2.03 -1.86", "In 5.10 1.20 -0.87", "O 5.46 3.28 -0.47", "O -2.00 2.97 -0.50", "In -1.59 0.95 -1.10", "O 3.75 6.23 -0.51"]}}, "orbital_levels_from_the_vacuum_eV": {"about": "A thin slab's edges differ from a thick crystal's, and may be those of either face. An empty level within 1.2 eV of the vacuum is left out.", "r²SCAN+rVV10": {"clean_slab_over_the_whole_zone": {"highest_filled": -6.5, "lowest_empty": -5.09}, "free_adsorbate": {"highest_filled": -9.78}, "with_the_adsorbate_on_the_mesh": {"highest_filled": -6.4, "lowest_empty": -4.97, "shares_of_those_on_the_adsorbate": [0.0, 0.01]}}, "HSE06": {"clean_slab_over_the_whole_zone": {"highest_filled": -7.18, "lowest_empty": -4.79}, "free_adsorbate": {"highest_filled": -10.58}, "with_the_adsorbate_on_the_mesh": {"highest_filled": -7.09, "lowest_empty": -4.68, "shares_of_those_on_the_adsorbate": [0.0, 0.01]}}}, "runs_below": "They are those on the slab with its adsorbate, and any that ran out of memory. The references' had like inputs, and are left out with their warnings. The first steps were stopped after six on purpose, which the DFT code can call a failure.", "run_times": ["search for poses with the learned potential PET-MAD-S 1.6.0 and D3 (125 atoms): 1,054 s on 16 vCPUs (Intel Xeon).", "r²SCAN+rVV10 first steps from several poses in the DFT code, 3 runs (125 atoms): 302 to 633 s each on 8 vCPUs (AMD EPYC).", "r²SCAN+rVV10 relaxation, 3 runs (125 atoms): 58 to 458 s each on 8 vCPUs (AMD EPYC).", "r²SCAN+rVV10 forces at displaced structures, for vibrations, in the DFT code (125 atoms): 1,900 s on 8 vCPUs (AMD EPYC).", "r²SCAN+rVV10 single point (125 atoms): 312 s on 8 vCPUs (AMD EPYC).", "run in the DFT code that needed more memory: 143 s on 8 vCPUs (AMD EPYC).", "r²SCAN+rVV10 single point (125 atoms): 115 s on 16 vCPUs (AMD EPYC).", "rev-vdW-DF2 and RPBE single points (125 atoms): 87 s on 8 vCPUs (AMD EPYC).", "HSE06 single point (125 atoms): 17 s on one H200.", "ωB97M-V single point (125 atoms): 31 s on one H200."]}